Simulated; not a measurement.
{"formula": "WO3", "space_group": "P2_1/c", "property": "a structure, formation energy and energy above competing phases from up to four learned potentials", "method": {"name": "a look by learned potentials, starting from the crystal as relaxed in r²SCAN", "program": "UPET 0.3.1; MACE 0.3.16; ASE 3.30", "run_in": "the learned potential PET-MAD", "as_run": ["Learned potentials relaxed the crystal again, with its symmetry kept, so the structure and all values here come from their relaxations and not from DFT's. They give no moments and no gap. This is PET-MAD's structure."], "in_general": "Up to four learned potentials, and not DFT, relax the crystal, its elements and its likeliest competing phases: PET-MAD 1.6 and PET-OMATPES, which learned r²SCAN, and PET-OMat and MACE-MPA-0, which learned PBE. The first that suits it gives the values. None has dispersion or tells magnetic orders apart. For nine in ten dense, nonmagnetic crystals, volume was within 1% of r²SCAN's, and energy above competing phases within 25 meV per atom. ASE relaxes each structure, and our own scripts compare their energies. A gas is taken as a solid, with a fixed correction to r²SCAN's gas in the potentials that learned that functional."}, "notes": ["potential | learned from | space group | volume (Å³ per atom) | formation energy (eV per atom) | height above the lowest mixture (meV per atom) | height above the formula's lowest other listed structure (meV per atom)", "Fixed settings of the potentials' relaxations of a crystal and its competing phases, unless a run says otherwise: BFGS moves the atoms and the cell together, in steps of up to 0.15 Å, until the forces are under 0.003 eV/Å or ten energies in a row lie within 0.04 meV per atom. It stops after 300 steps, or fewer in a cell of over 20 atoms, and has then settled only if its energy moved by under 2 meV per atom in the last fifth of those steps."], "values": {"volume_in_a_learned_potential_at_its_own_relaxed_structure_in_Å³_per_atom": 13.51, "formation_energy_in_a_learned_potential_at_its_own_relaxed_structures_in_eV_per_atom": -2.311, "energy_above_competing_phases_in_a_learned_potential_at_its_own_relaxed_structures_in_meV_per_atom": -33}, "structure": {"cell": {"a": 7.341, "b": 7.554, "c": 10.603, "beta": 133.12}, "sites": [["W", "4e", 0.0331, 0.0301, 0.2807], ["W", "4e", 0.4688, 0.5255, 0.7168], ["O", "4e", 0.0229, 0.2406, 0.7353], ["O", "4e", 0.2134, 0.0106, 0.9951], ["O", "4e", 0.2238, 0.0355, 0.5055], ["O", "4e", 0.2787, 0.5339, 0.2787], ["O", "4e", 0.2801, 0.5336, 0.7807], ["O", "4e", 0.5026, 0.7405, 0.2206]], "relaxed_in": "r²SCAN", "starting_structure": "a measured one from the Crystallography Open Database"}, "notes_on_the_results": {"notes": ["Learned potentials relaxed the crystal again, with its symmetry kept, so the structure and all values here come from their relaxations and not from DFT's. They give no moments and no gap. This is PET-MAD's structure.", "Relaxed WO₃: space group P2_1/c, 32 atoms in the primitive cell, 13.51 Å³ per atom, 7.12 g/cm³", "{\"group\": \"P2_1/c\", \"cell\": {\"a\": 7.372, \"b\": 7.588, \"c\": 10.661, \"beta\": 133.53}, \"sites\": [[\"W\", \"4e\", 0.0408, 0.0278, 0.2821], [\"W\", \"4e\", 0.4753, 0.5263, 0.7168], [\"O\", \"4e\", 0.0246, 0.2408, 0.7465], [\"O\", \"4e\", 0.2091, -0.0015, 0.995], [\"O\", \"4e\", 0.2195, 0.0222, 0.5052], [\"O\", \"4e\", 0.2828, 0.5247, 0.2848], [\"O\", \"4e\", 0.2875, 0.5253, 0.7857], [\"O\", \"4e\", 0.5086, 0.7401, 0.2335]]}", "Neighbours: W1 and W2 have 6 O at 1.76 to 2.16 Å [WO₆ octahedron, uneven bonds, angles 79 to 101°]. O1, O2, O3 and O6 have 2 W (1 at 1.76 to 1.78 and 1 at 2.07 to 2.16 Å) (160 to 168° apart). O4 and O5 have 2 W at 1.84 to 1.96 Å (159 to 161° apart). The shortest W–W distance is 3.74 Å.", "The strongest bonds, judged by their lengths, form a three-dimensional network, which would be layers without the W–O bonds of 2.16 Å or more.", "PET-MAD | r²SCAN | P2_1/c | 13.51 | −2.311 | −33 | 0", "PET-OMATPES | r²SCAN | P2_1/c | 13.44 | −2.249 | −43 | −1", "PET-OMat | PBE | P4/mbm | 14.31 | not given | not given | 0", "MACE-MPA-0 | PBE | P2_1/c | 14.35 | not given | not given | 0", "Each potential's energies are on its own scale. It relaxed the elements too, and the listed phases that were likeliest to compete: 4 compounds of other formulas and 3 other structures of this formula. In PET-MAD the energy above these competing phases is −33 meV per atom, which is the height above the mixture. The crystal lies within 5 meV per atom of the lowest other listed structure in that potential, which counts as a tie.", "PET-OMat and MACE-MPA-0 learned the oxides and fluorides of W with a Hubbard U and the metal without, so those energies can't be compared. Given the above, the following numbers count as no result, and can be far off. PET-OMat gave a formation energy of −0.577 eV per atom and a height of −47 meV per atom above the lowest mixture. MACE-MPA-0 gave a formation energy of −0.486 eV per atom and a height of −39 meV per atom above the lowest mixture.", "In PET-MAD and PET-OMATPES, the lowest mixture is 98% W₂₅O₇₃ (from the Materials Project, space group P2/c) and 2% elemental O (based on a solid in space group C2/m), by atoms. In PET-OMat, it is 98% W₂₅O₇₃ (from the Materials Project, space group P2/m, relaxed from P2/c) and 2% elemental O (based on a solid in space group C2/m), by atoms. In MACE-MPA-0, it is 98% W₂₅O₇₃ (from the Materials Project, space group P2/m, relaxed from P2/c) and 2% elemental O (based on a solid in space group Cmmm, relaxed from C2/m), by atoms. In PET-MAD, PET-OMATPES and MACE-MPA-0, the formula's lowest other listed structure is WO₃ (from the Materials Project, space group P-1). In PET-OMat, it is WO₃ (from the Materials Project, space group Pm-3m, relaxed from P-42_1m).", "Relaxing the crystal took 32 steps in PET-MAD, 51 steps in PET-OMATPES (from PET-MAD's result), 45 steps in PET-OMat and 48 steps in MACE-MPA-0."]}, "run_times": {"this_calculation": ["The learned potentials MACE-MPA-0, PET-MAD, PET-OMat and PET-OMATPES, relaxation in each, 11 runs: from 26 s (1 atom) to 1.9 min (32 atoms) on 4 vCPUs, summing to 13 min.", "The learned potentials MACE-MPA-0, PET-MAD, PET-OMat and PET-OMATPES, relaxation in each (196 atoms): 4.3 min on 16 vCPUs (AMD EPYC).", "Together these used 2.0 vCPU-hours."]}}